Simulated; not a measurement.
{"formula": "CdZnTe2", "space_group": "P-4m2", "property": "Pockels effect", "method": {"name": "r²SCAN perturbation theory for χ⁽²⁾, the Raman tensors and the Born charges, and r²SCAN+rVV10 finite displacements for the vibrations at Γ, in a clamped cell at 0 K and at low optical frequency", "program": "The DFT code, with our own scripts for combining those by Veithen, Gonze and Ghosez's formula", "known_error": "In our tests on three crystals whose gaps in r²SCAN are under 1.5 eV, CdSe's r was 0.9 times the measured one, GaAs's 1.4 times, and CuCl's had the wrong sign."}, "notes": ["r is in Voigt's notation, with x, y and z along a, b and c. Symmetry gives the entries that aren't listed, and all change sign in the inverted crystal.", "Each largest value is over all polarisations of the light and directions of the field. The field's sense, which isn't given, is the one that makes r positive, and its parts' signs follow that.", "A field E changes the refractive index n by −n³rE/2.", "The values leave out spin–orbit coupling.", "The remaining notes are on the crystal's structure and ground state.", "The gap in r²SCAN+rVV10 is typically 20 to 30% too narrow, by our tests.", "With spin–orbit coupling a gap in r²SCAN+rVV10 is usually too narrow, so it needn't be nearer the real one than the gap without."], "values": {"largest_r_pm_per_V": 5.28, "largest_n3r_pm_per_V": 113, "largest_n3r_over_the_permittivity_along_the_field_pm_per_V": 10.7, "of_the_largest_r": {"light_polarised": "at θ = 53° from z and φ = 0° from x", "field": "at θ = 58° from z and φ = 0° from x", "electrons_part_pm_per_V": 4.71, "ions_part_pm_per_V": 0.57, "clamped_permittivity_along_the_field": 10.5, "vibrations_that_give_most": [{"frequency_cm-1": 42, "part_pm_per_V": 0.2, "kinetic_energy": "46% on Te, 30% on Cd and 24% on Zn"}, {"frequency_cm-1": 170, "part_pm_per_V": 0.18, "kinetic_energy": "60% on Zn and 40% on Te"}, {"frequency_cm-1": 149, "part_pm_per_V": 0.08, "kinetic_energy": "55% on Te and 44% on Cd"}]}, "r_pm_per_V": {"r51": 4.66, "r13": 4.38}, "electrons_parts_pm_per_V": {"r51": 4.08, "r13": 4.1}, "ions_parts_pm_per_V": {"r51": 0.58, "r13": 0.28}, "refractive_indices_for_light_polarised": {"across c": 2.773, "along c": 2.781}}, "structure": {"cell": {"a": 4.436, "c": 6.346}, "sites": [["Cd", "1a", 0, 0, 0], ["Zn", "1c", 0.5, 0.5, 0.5], ["Te", "2g", 0, 0.5, 0.2705]], "relaxed_in": "r²SCAN+rVV10", "starting_structure": "an ordered model of a disordered alloy, made by putting other elements into a structure from the Materials Project or the Crystallography Open Database and relaxing it with the learned potential PET-OMat"}, "ground_state": {"method": "r²SCAN+rVV10", "program": "dft", "energy_above_hull_meV_per_atom": 12, "magnetic_order": "none"}, "notes_on_the_results": {"notes": ["The electrons' response keeps r²SCAN's own gap, which is about 1.4 eV on its k-mesh, though a mesh can miss the band edges. The cell is clamped, as above its acoustic resonances, so the part that a piezoelectric strain adds is left out.", "The product n³r is largest for about the same light and field as r.", "The ratio of n³r to the clamped permittivity along the field is largest for about the same light and field as r.", "The remaining notes are on the crystal's structure and ground state.", "Another structure of this formula, one from the Materials Project in space group I-42d, lies 8 meV per atom below the crystal."]}, "run_times": {"this_property": ["r²SCAN DFPT Raman tensors and χ⁽²⁾ with their ground state (4 atoms, 100 k-points, 1,960-point k-mesh for the density and further k-points of its own for the field's response): 2.5 min on 16 vCPUs (AMD EPYC).", "r²SCAN+rVV10 finite-difference Γ-point phonons with their ground state (4 atoms, 245 k-points): 26 s on 16 vCPUs (AMD EPYC).", "r²SCAN DFPT permittivity and Born charges with their ground state (4 atoms, 245 k-points, 700-point k-mesh for the density and further k-points of its own for the field's response): 1.7 min on 4 vCPUs (Intel Xeon Platinum 8375C).", "Together these used 53 vCPU-minutes."]}}